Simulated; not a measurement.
{"property": "core-level binding energies and their shifts (XPS)", "surface": "amorphous InGaZnO₄ with 6.9 OH per nm²", "species": "ZnCl2 (zinc dichloride), adsorbed whole. Its Zn is bonded to 2 O of the surface; 1 of its Cl is bonded to 1 Zn of the surface. It accepts 2 hydrogen bonds. Within the slab 3 Zn–O bonds opened and 1 Zn–O bond formed.", "structure_from": "r²SCAN+rVV10 in our DFT code relaxed it, after a search with a learned potential. It's the lowest structure found in which the adsorbate stays whole, and its reactions, which may lead lower, weren't searched for. In that functional it lies at -2.22 eV from the clean slab and the free adsorbate.", "series": ["Core levels after adsorption of compounds of Zn on amorphous InGaZnO₄ with 6.9 OH per nm², changing the ligands"], "slab": "The slab was cut from a glass that the learned potential PET-MAD-S 1.6 quenched from the melt, and that r²SCAN+rVV10 relaxed to zero stress. Its lower part is held, and carries three split water molecules. That potential placed the water, and annealed the slab, and r²SCAN+rVV10 then chose among several forms. Here its cell has 55 O, 13 Zn, 12 In, 12 Ga, 14 H and 2 Cl in all, on 1.16 nm², which makes 0.86 of the added species per nm². This is one patch of 1.2 nm² of one glass, whose sites differ from each other and from other patches'. The clean face is metastable, as a rearranged form of a slab of 105 atoms lies about 0.4 eV lower in r²SCAN+rVV10.", "definition": "A binding energy is the energy that takes one electron out of that atom's core shell, with the other electrons relaxed and the nuclei held, as in the main line of an X-ray photoelectron spectrum (XPS). It counts from the clean face's vacuum level, with the substrate's own lines held where they are on the clean face, as spectra are aligned in practice. A measured spectrum counts from the sample's Fermi level, and so lies several eV lower, so it's the distances between the lines here, the substrate's included, that compare with one. A shift is this line less the other, so that a positive one is a higher binding energy. Its initial-state part is the change in the depth of the shell's Kohn–Sham level without a hole, and its final-state part is the rest, which is negative where the hole is better screened. Satellites, multiplets and vibrations are left out.", "method": "Plane-wave PAW DFT in VASP 6.6.1, in r²SCAN, HSE06 and PBEsol, all on that one structure, with a cutoff of 450 eV, real-space projectors, Gaussian smearing of 0.05 eV, the Γ point, and the Coulomb kernel cut off across the vacuum. The PAW files are O, Zn, In_d, Ga_d, H and Cl_GW. Each energy is the difference of two self-consistent total energies, with and without the hole (ΔSCF). The hole is spherical and has no spin, and the rest of the core is frozen. The runs have no spin. The electron leaves the slab. Our own classical correction turns the thin slab, with a hole in every cell, into a thick solid with one hole. It treats the hole as a charge in a layered dielectric (after Komsa and Pasquarello, Phys. Rev. Lett. 110, 095505, 2013), whose permittivity is the slab's own answer to a field in r²SCAN. With a hole the bands' fillings are held, with few or no empty bands, so VASP's warnings of too few bands and of their order are expected. The energy is minimised until a step gains under 3 meV, or for at most 16 steps (twice, if those still gain over 30), in PBEsol from the ground state's orbitals, and then in each other functional from the last one's. That aims at the state which grows out of the ground state, though where the hole pulls an empty level down, electrons can drift into it. Charges are Bader's, from critic2, and count the hole's own. They're only a rough guide to a shift, since a hole makes its atom's basin swell, and the border between two atoms of one element moves easily. So a species' gain of Bader electrons overstates what the hole draws from the slab, most of all where its atom is bonded to the surface. A bond here is a distance within about 0.4 Å of the sum of two covalent radii.", "scale": "The calculation gives only differences, so each functional is made to match one measured line of each element, which no shift depends on: Zn 2p3/2 at 1021.8 eV from the Fermi level in zinc (as given by the X-Ray Data Booklet), with HSE06 made to match r²SCAN on ZnMe2 gas instead; Cl 2p3/2 at 207.39 eV in HCl gas (as given by Beach, 1985); O 1s at 539.9 eV in H2O gas (as given by Ozaki et al., 2016); Ga 2p3/2 at 1116.4 eV from the Fermi level in gallium (as given by the X-Ray Data Booklet), with HSE06 made to match r²SCAN on GaMe3 gas instead; In 3d5/2 at 443.9 eV from the Fermi level in indium (as given by the X-Ray Data Booklet), with HSE06 made to match r²SCAN on InMe3 gas instead. ", "known_errors": "Our lab check was on OH, water and small molecules on oxides, half of them on TiO₂. r²SCAN missed 14 measured shifts between two lines of one element in one sample by 0.30 eV on average, or 11% of their mean size (HSE06 by 0.31 eV and PBEsol by 0.29 eV), and by 1.1 at most, and had the right sign in 14 of the 14 of 0.2 eV or more. It missed 4 distances between lines of unlike elements by 0.34 eV on average, or 0.16% (HSE06 by 0.26 eV and PBEsol by 0.53 eV), and by 0.5 at most. That met our own marks. It had no case like this one, with such a species on this sort of substrate, so these values' errors may be larger. The scale of Zn, Ga and In is set in a metallic crystal, and carries over to other materials less well. On such scales r²SCAN's binding energies of gases were off from measurements by -0.1 to +0.1 eV for Sn, -1.2 to -0.3 eV for Ti, -1.1 to -0.3 eV for Cr, +0.3 to +0.4 eV for Fe and +0.2 to +0.9 eV for Co (at most 0.3%), and no other element was tested. A distance between such a line and another element's has that error too, and shifts between like compounds should be surer. On the molecules by which we chose the PAW files, r²SCAN's shifts differed on average from those of all-electron PySCF, whose whole core relaxes, by 0.14 eV for Zn (6%; 3 molecules; 0.29 eV in the final-state part alone), 0.09 eV for Cl (3%; 7 molecules; 0.03 eV in the final-state part alone), 0.03 eV for O (2%; 8 molecules; 0.05 eV in the final-state part alone), 0.04 eV for Ga (2%; 4 molecules; 0.29 eV in the final-state part alone) and 0.04 eV for In (2%; 3 molecules; 0.08 eV in the final-state part alone). In tests on a few insulators and semiconductors, a line moved by 0.03 eV on average and 0.16 at most with the holes twice as far apart, at the same coverage (21 holes, in PBEsol); by 0.03 eV on average and 0.10 at most with a thicker slab (9 holes, in PBEsol); by 0.01 eV on average and 0.08 at most with a finer k-mesh (15 holes, in PBEsol); by 0.03 eV on average and 0.13 at most with a cutoff of 600 eV and exact projectors (9 holes, in r²SCAN). Between our thin slabs of one compound, the distance of the substrate's own lines from each other varies by up to about 0.4 eV (0.7 in SrTiO₃). No shift of a surface species from a free molecule was checked against measurements, and such a one also has the error of the face's vacuum level. The lines are for this coverage, and include the field of the species in the other cells. In three PBEsol tests outside metals, a quarter of the coverage moved a line by 0.14 to 0.37 eV, or 14 to 27% of the species' change to the vacuum level. A line also depends on its structure: bonds 0.02 Å shorter moved one molecule's Hf 4f by 0.22 eV.", "not_calculated": "The lines of 2 further sorts of atom in or beside the species.", "substrate": {"about": "Its own lines are of a hole on one atom near the clean slab's middle, which is only 5 Å under its outermost atoms, moved by their initial-state shifts to the mean of that element's atoms there.", "binding_energy_eV": {"In 3d5/2": {"r²SCAN": 448.97, "HSE06": 449.05, "PBEsol": 448.82}, "Ga 2p3/2": {"r²SCAN": 1121.72, "HSE06": 1121.84, "PBEsol": 1121.49}, "Zn 2p3/2": {"r²SCAN": 1025.85, "HSE06": 1025.97, "PBEsol": 1025.75}, "O 1s": {"r²SCAN": 534.55, "HSE06": 534.54, "PBEsol": 534.64}}, "standard_deviation_of_those_atoms'_levels_in_r²SCAN_eV": {"In": 0.35, "Ga": 0.36, "Zn": 0.21, "O": 0.43}, "electronic_permittivity_in_the_slab's_middle_in_r²SCAN": 4.0, "change_of_the_vacuum_level_from_the_clean_face's_in_r²SCAN_eV": 0.31}, "lines": [{"line": "Zn 2p3/2", "atom": "Zn1", "which_is": "Zn in ZnCl2, bonded to 2 Cl, and to 2 O of the surface", "atoms_like_it_with_itself": 1, "bond_lengths_ang": {"Cl": [2.23, 2.27], "surface O": [1.93, 2.11]}, "height_over_the_clean_face's_outermost_heavy_atom_ang": -0.8, "binding_energy_eV": {"r²SCAN": 1027.06, "HSE06": 1027.19, "PBEsol": 1026.88}, "shifts": [{"from": "the substrate's own line", "eV": {"r²SCAN": 1.21, "HSE06": 1.22, "PBEsol": 1.14}, "initial-state_part_in_r²SCAN_eV": 1.08, "final-state_part_in_r²SCAN_eV": 0.13}, {"from": "free ZnCl2's Zn bonded to 2 Cl", "eV": {"r²SCAN": -3.68, "HSE06": -3.63, "PBEsol": -3.76}, "initial-state_part_in_r²SCAN_eV": -2.32, "final-state_part_in_r²SCAN_eV": -1.36}], "in_r²SCAN": {"bader_charge_without_and_with_the_hole_e": [1.21, 1.78], "species'_gain_of_bader_electrons_with_the_hole": 0.26, "correction_for_the_hole's_images_already_included_eV": 2.73}}, {"line": "Cl 2p3/2", "atom": "Cl2", "which_is": "Cl in ZnCl2, bonded to Zn, and to Zn of the surface", "atoms_like_it_with_itself": 1, "bond_lengths_ang": {"Zn": [2.27], "surface Zn": [2.38]}, "height_over_the_clean_face's_outermost_heavy_atom_ang": 0.6, "binding_energy_eV": {"r²SCAN": 203.94, "HSE06": 203.98, "PBEsol": 203.9}, "shifts": [{"from": "free ZnCl2's Cl bonded to Zn", "eV": {"r²SCAN": -2.13, "HSE06": -2.06, "PBEsol": -2.26}, "initial-state_part_in_r²SCAN_eV": -0.61, "final-state_part_in_r²SCAN_eV": -1.52}], "in_r²SCAN": {"bader_charge_without_and_with_the_hole_e": [-0.62, 0.06], "species'_gain_of_bader_electrons_with_the_hole": 0.26, "correction_for_the_hole's_images_already_included_eV": 2.86}}, {"line": "Cl 2p3/2", "atom": "Cl3", "which_is": "Cl in ZnCl2, bonded to Zn", "atoms_like_it_with_itself": 1, "bond_lengths_ang": {"Zn": [2.23]}, "hydrogen_bonds": ["accepted from O, 2.11 Å from the H", "accepted from O, 2.42 Å from the H"], "height_over_the_clean_face's_outermost_heavy_atom_ang": 0.4, "binding_energy_eV": {"r²SCAN": 203.68, "HSE06": 203.69, "PBEsol": 203.66}, "shifts": [{"from": "free ZnCl2's Cl bonded to Zn", "eV": {"r²SCAN": -2.4, "HSE06": -2.34, "PBEsol": -2.49}, "initial-state_part_in_r²SCAN_eV": -0.99, "final-state_part_in_r²SCAN_eV": -1.41}], "in_r²SCAN": {"bader_charge_without_and_with_the_hole_e": [-0.66, 0.06], "species'_gain_of_bader_electrons_with_the_hole": 0.21, "correction_for_the_hole's_images_already_included_eV": 2.84}}, {"line": "Zn 2p3/2", "atom": "Zn4", "which_is": "surface Zn bonded to 3 O, and to Cl of the species", "atoms_like_it_with_itself": 1, "bond_lengths_ang": {"O": [1.9, 1.91, 1.98], "species Cl": [2.38]}, "height_over_the_clean_face's_outermost_heavy_atom_ang": -0.6, "binding_energy_eV": {"r²SCAN": 1026.53, "HSE06": 1026.68, "PBEsol": 1026.41}, "shifts": [{"from": "the substrate's own line", "eV": {"r²SCAN": 0.69, "HSE06": 0.71, "PBEsol": 0.66}, "initial-state_part_in_r²SCAN_eV": 0.33, "final-state_part_in_r²SCAN_eV": 0.36}], "in_r²SCAN": {"bader_charge_without_and_with_the_hole_e": [1.31, 1.91], "correction_for_the_hole's_images_already_included_eV": 2.73}}, {"line": "O 1s", "atom": "O5", "which_is": "surface O bonded to Ga and In, and to Zn of the species", "atoms_like_it_with_itself": 1, "bond_lengths_ang": {"Ga": [1.83], "In": [2.1], "species Zn": [1.93]}, "height_over_the_clean_face's_outermost_heavy_atom_ang": -2.2, "binding_energy_eV": {"r²SCAN": 535.2, "HSE06": 535.2, "PBEsol": 535.26}, "shifts": [{"from": "the substrate's own line", "eV": {"r²SCAN": 0.65, "HSE06": 0.66, "PBEsol": 0.62}, "initial-state_part_in_r²SCAN_eV": 0.4, "final-state_part_in_r²SCAN_eV": 0.25}], "in_r²SCAN": {"bader_charge_without_and_with_the_hole_e": [-1.25, -0.78], "correction_for_the_hole's_images_already_included_eV": 2.59}}, {"line": "O 1s", "atom": "O6", "which_is": "surface O bonded to 2 Ga and In, and to Zn of the species", "atoms_like_it_with_itself": 1, "bond_lengths_ang": {"Ga": [1.9, 1.96], "In": [2.29], "species Zn": [2.11]}, "height_over_the_clean_face's_outermost_heavy_atom_ang": -2.4, "binding_energy_eV": {"r²SCAN": 535.99, "HSE06": 536.03, "PBEsol": 536.02}, "shifts": [{"from": "the substrate's own line", "eV": {"r²SCAN": 1.45, "HSE06": 1.49, "PBEsol": 1.38}, "initial-state_part_in_r²SCAN_eV": 1.34, "final-state_part_in_r²SCAN_eV": 0.11}], "in_r²SCAN": {"bader_charge_without_and_with_the_hole_e": [-1.28, -0.81], "correction_for_the_hole's_images_already_included_eV": 2.56}}, {"line": "Zn 2p3/2", "atom": "Zn7", "which_is": "surface Zn bonded to 4 O", "atoms_like_it_with_itself": 1, "bond_lengths_ang": {"O": [1.9, 1.94, 1.96, 2.04]}, "height_over_the_clean_face's_outermost_heavy_atom_ang": -2.6, "binding_energy_eV": {"r²SCAN": 1025.89, "HSE06": 1026.02, "PBEsol": 1025.81}, "shifts": [{"from": "the substrate's own line", "eV": {"r²SCAN": 0.04, "HSE06": 0.05, "PBEsol": 0.06}, "initial-state_part_in_r²SCAN_eV": -0.18, "final-state_part_in_r²SCAN_eV": 0.22}], "in_r²SCAN": {"bader_charge_without_and_with_the_hole_e": [1.31, 1.91], "correction_for_the_hole's_images_already_included_eV": 2.53}}], "agreement_of_the_functionals": {"shifts_whose_sign_they_agree_on": 7, "shifts_whose_sign_they_disagree_on": 0, "other_shifts_within_0.1_eV_of_zero_in_one_or_more": 1, "their_mean_span": "0.10 eV, or 6% of the shifts' mean size"}, "clean_face's_top_atoms'_binding_energies_in_r²SCAN_eV": ["O bonded to H, Ga and In, 2.7 Å deep: 535.99", "O bonded to H, Ga and In, 0.3 Å deep: 537.20", "Zn bonded to 4 O, 1.8 Å deep: 1026.25", "O bonded to H and Ga, 0.0 Å deep: 536.09", "O bonded to H and Ga, 0.4 Å deep: 536.46", "O bonded to H and 2 Zn, 1.8 Å deep: 536.45", "O bonded to H, In and Zn, 0.5 Å deep: 535.83"], "structure": {"about": "In Å, with z along the outward normal. The atoms with lines are numbered, and the rest of the species and the slab's nearest atoms follow.", "cell_ang": [[10.829, 0.0, 0.0], [0.318, 10.751, 0.0], [0.0, 0.0, 23.0]], "atoms": ["Zn1 0.00 0.00 0.00", "Cl2 1.57 0.86 1.40", "Cl3 -1.86 -0.42 1.16", "Zn4 3.14 -0.49 0.22", "O5 0.39 -1.28 -1.39", "O6 -0.03 1.43 -1.56", "Zn7 -5.04 -2.03 -1.75", "Ga -0.05 -3.05 -1.15", "O -4.99 -0.15 -2.05", "Ga 1.81 1.88 -1.73", "O 3.05 0.58 -1.34", "O 2.57 -2.27 0.61", "O -6.83 -2.74 -1.97", "O -3.97 -3.48 -0.98", "Ga -1.90 1.85 -1.98", "O 5.03 -0.11 0.72", "O -3.89 -2.08 -3.43", "In -0.11 -0.24 -3.14", "H -2.54 1.36 0.26", "H -1.19 -2.73 0.90", "H 2.51 -2.49 1.54", "H -3.42 -3.38 -0.19", "H 5.33 -0.16 1.63", "O -2.17 0.25 -2.86", "Zn -2.83 -3.64 -2.57", "H -5.11 -4.89 -1.45", "O -0.96 -3.61 -2.67", "O -2.94 1.92 -0.44", "Ga -3.69 -0.26 -3.87", "O 2.28 1.79 -3.54", "O -1.03 -3.49 0.31"]}, "run_times": ["the ground state of a slab in VASP, in PBEsol and then r²SCAN and then HSE06, with its answer to a field (108 atoms): 1,394 s on 16 vCPUs (AMD EPYC).", "a core hole of a slab in VASP, in PBEsol and then r²SCAN and then HSE06, 7 runs (108 atoms): 905 to 1,389 s each on 16 vCPUs (AMD EPYC, Intel Xeon)."]}